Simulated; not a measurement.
{"fragment": "CH2C(C)O", "formula": "C3H2O", "face": "Rh(211)", "about": "Part of a network of reactions for the thermal atomic layer deposition of Rh on itself. The slab was cut from the crystal at rev-vdW-DF2's lattice (a = 3.811 Å), and is 8.4 Å thick, with its lowest 50% of atoms held. It has (111) terraces three atoms wide, between (100) steps. In rev-vdW-DF2's tests of this slab with Cl, CO and an adatom, a finer k-mesh than the energies' moved an energy of adsorption by up to 0.02 eV (1.3%), a wider cell (where the site was the same) by 0.006 eV (0.4%), and more held layers by 0.03 eV (1.7%), where the percentages are of those energies' mean size. The clean slab has no moment in rev-vdW-DF2, but r²SCAN+rVV10 has a magnetic state that is 2 meV an atom lower, which isn't used.", "method": "Plane-wave PAW DFT. rev-vdW-DF2 made the structures and vibrations, from starts that learned potentials proposed, and r²SCAN+rVV10, optB88-vdW and RPBE are single points on those structures. optB88-vdW is close kin to rev-vdW-DF2, so their agreement shows little, and RPBE has no dispersion, so it binds large fragments too weakly. A star marks what is adsorbed. Each fragment is alone in its cell on a clean face, where a film that grows is crowded and rough. Energies are electronic, with no zero-point energy unless they say so. The slab is Rh72, with its lowest 36 atoms held, in a cell of 1.07 nm² by 25 Å, with a dipole correction. Its k-mesh is 2×2 shifted for structures and 3×3 for energies, which are extrapolated from a Gaussian smearing of 0.2 eV. Each energy had a search for lower electronic states. rev-vdW-DF2's also tested for a magnet, and the other methods have spin only where it found one. Free molecules and solids were relaxed in rev-vdW-DF2 too, in cells and meshes of their own, and each method has one cutoff for them and the slab. Atoms count as bonded within 1.22 times the sum of their covalent radii plus 0.1 Å, and hollows of different stacking aren't told apart. Wavenumbers are with the slab held still, so by the reduced mass the stretch of a bond to one of its atoms is too low, by up to about half where that atom is much the lighter.", "search": "The learned potential PET-MAD relaxed 112 starts, which were made by docking it at random sites. It then tried 64 changes to the lowest. Another learned potential relaxed 144 more starts. DFT relaxed 4 of the proposed structures.", "known_errors": ["Against 9 binding energies of H, O and small molecules on Ru, Rh and Ir, derived from measurements, the mean absolute error was 0.33 eV (29% of the mean size) in rev-vdW-DF2, 0.49 (43%) in r²SCAN+rVV10, 0.33 (29%) in optB88-vdW and 0.29 (25%) in RPBE. In rev-vdW-DF2, all of them were too strong. RPBE's error is mostly that of NH₃ and two alkanes, which it binds too weakly or not at all. In rev-vdW-DF2, 7 differences between them of over 0.2 eV (0.61 on average) were 25% off, and 100% had the right sign. So rev-vdW-DF2 missed our pass mark (0.2 eV and 25%, with differences under 50% off and 85% right in sign). Trends between faces are barely tested. No measured case had a halogen, a precursor or a large ligand, or was on Mo or a compound.", "A random 75 early fragments were searched again, about three times as hard and from another seed. In rev-vdW-DF2 that found a state over 0.1 eV lower (3% of a mean formation energy) in 6 of them, by at most 0.8 eV. The larger ones among them had had about 50 to 65 starts on PET-MAD, where later ones have 112."], "first_starts_that_became_something_else_on_PET-MAD": {"CH2CCO*": 6, "cyclo[C(O)CCH2]*": 3, "CCH2CO*": 1}, "formation_energy_eV": {"reaction": "3 CH4(g) + H2O(g) → CH2C(C)O* + 6 H2(g)", "rev-vdW-DF2": 2.79, "r²SCAN+rVV10": 3.0, "optB88-vdW": 2.83, "RPBE": 4.2, "range": "1.41 eV, 44% of their mean size (0.21 eV without RPBE)", "signs": "agree"}, "in_rev-vdW-DF2": {"bonded": "C to 3 Rh; C to 2 Rh; C to 1 Rh; O to 1 Rh", "bonds_to_the_slab_Å": {"C1–Rh(s)": [1.99, 2.0, 2.0], "C2–Rh(s)": [2.4, 2.54], "C3–Rh(s)": [2.13], "O6–Rh(s)": [2.03]}, "own_bonds_Å": {"C1–C2": 1.48, "C2–C3": 1.44, "C3–H4": 1.1, "C3–H5": 1.09, "C2–O6": 1.32}, "bader_charge_e": -0.68, "bader_charges_e": {"C1": -0.33, "C2": 0.63, "C3": -0.11, "H4": 0.06, "H5": 0.06, "O6": -0.99}, "work_function_eV": {"clean": 5.15, "with_it": 5.14}, "d_band_centre_of_the_bonded_atoms_when_clean_eV": -1.76, "largest_move_of_a_slab_atom_Å": 0.15, "wavenumbers_cm-1": "125 217 262 350 366 420 510 588 613 699 895 929 949 1199 1264 1397 3005 3094", "poses_and_their_eV_above_it_on_the_structures_mesh": [["C to 3 Rh; C to 2 Rh; C to 1 Rh; O to 1 Rh", 0.0], ["C to 3 Rh; C to 1 Rh (×2); O to 1 Rh", 0.4], ["C to 4 Rh; C to 1 Rh; O to 1 Rh", 0.5], ["C to 3 Rh; C to 1 Rh", 0.53]], "structure_Å": "C1 0.00 0.00 0.08; C2 -0.63 -0.67 1.24; C3 -1.85 -0.16 1.81; H4 -2.21 -0.67 2.71; H5 -2.01 0.92 1.76; O6 -0.08 -1.78 1.69; Rh(s) -1.25 0.61 -1.36; Rh(s) 0.88 -1.13 -1.33; Rh(s) 1.20 1.44 -0.58; Rh(s) -2.68 -1.10 0.08; Rh(s) -0.55 -2.92 0.07"}, "run_times": ["a search for a fragment's poses with the learned potential PET-MAD (78 atoms): 452 s on 16 vCPUs (AMD EPYC).", "relaxations with a learned potential, and not DFT (78 atoms): 18 s on one shared H100.", "rev-vdW-DF2 relaxation of a slab, 5 runs (72 to 78 atoms): 34 to 154 s each on 16 vCPUs (AMD EPYC).", "rev-vdW-DF2 single point on a slab, with a search for lower electronic states, 3 runs (72 to 78 atoms): 25 to 535 s each on 16 vCPUs (AMD EPYC, Intel Xeon).", "r²SCAN+rVV10 single point on a slab, with a search for lower electronic states, 2 runs (72 to 78 atoms): 122 to 180 s each on 16 vCPUs (AMD EPYC).", "optB88-vdW single point on a slab, with a search for lower electronic states, 2 runs (72 to 78 atoms): 38 to 65 s each on 16 vCPUs (AMD EPYC).", "RPBE single point on a slab, with a search for lower electronic states, 2 runs (72 to 78 atoms): 29 to 44 s each on 16 vCPUs (AMD EPYC).", "rev-vdW-DF2 force constants of an adsorbate by finite differences in the DFT code (78 atoms): 628 s on 16 vCPUs (AMD EPYC)."]}